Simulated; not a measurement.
{"formula": "KSi2P3", "space_group": "C2/c", "property": "relaxed structure and formation energy", "method": {"name": "r²SCAN", "program": "dft", "known_error": "On compounds other than oxides and halides in our tests, it missed measured formation enthalpies by 0.06 eV per atom and volumes by 1.6% on average. Its competing phases and elements may have used any of our builds. Put on one zero, their energies agreed within 0.13 meV per atom in nine of ten, but about one magnetic run in fifty ended in another state."}, "notes": ["A learned potential took the relaxation's first steps, and DFT finished it. No distortion of lower symmetry was looked for, except any that an order of spins or orbitals brings, so the crystal may be unstable against one.", "The hull is built from a list of measured and predicted phases of these elements, in the same method. Most of those were relaxed by a learned potential and then loosely by DFT, which in a few left the potential's cell as it was.", "A label such as K1 counts that element's sites, in the structure's order.", "The formation energy is relative to bcc K, diamond Si and black P (measured enthalpies usually start from red P or else from white P, which lies higher).", "Our list of phases has no other structure of this formula, so none was compared.", "The gap in r²SCAN is typically 20 to 30% too narrow, by our tests."], "values": {"formation_energy_eV_per_atom": -0.443, "energy_above_hull_meV_per_atom": 0, "cohesive_energy_eV_per_atom": 3.83, "band_gap_eV": 1.23, "gap_is_direct": false, "least_direct_gap_eV": 1.33, "density_g_per_cm3": 2.3, "volume_Å3_per_atom": 22.62, "magnetic_order": "none", "dimensions_of_bonding": 3, "is_polar": false, "nearest_neighbours_Å": {"Si–P": 2.23, "K–P": 3.29}, "neighbours": {"K1 and K2": "8 P at 3.29 to 3.60 Å and 2 K at 3.59 to 3.60 Å", "Si1, Si2 and Si5": "4 P at 2.26 to 2.27 Å [SiP₄ tetrahedron, angles 105 to 117°]", "Si3 and Si4": "4 P at 2.23 to 2.26 Å [SiP₄ tetrahedron, angles 107 to 115°]", "P1 and P6": "2 Si at 2.23 Å (108° apart) and 4 K at 3.29 to 3.60 Å", "P2, P3, P4 and P5": "3 Si at 2.25 to 2.27 Å and 2 K at 3.47 to 3.49 Å"}, "shortest_distances_of_other_pairs_Å": {"Si–Si": 3.57}, "lowest_mixture_of_other_formulas": [{"formula": "SiP", "space_group": "Cmc2_1", "share_of_atoms": 0.545, "formation_energy_eV_per_atom": -0.182, "structure_is_from": "the Materials Project"}, {"formula": "K2SiP2", "space_group": "Ibam", "share_of_atoms": 0.303, "formation_energy_eV_per_atom": -0.616, "structure_is_from": "the Materials Project"}, {"formula": "K3P7", "space_group": "P4_1", "share_of_atoms": 0.151, "formation_energy_eV_per_atom": -0.508, "structure_is_by_analogy": true}], "energy_above_that_mixture_meV_per_atom": -81}, "measured": ["Measured at an unlisted temperature: a = 10.133 Å, b = 10.138 Å, c = 21.118 Å and β = 96.88° (Feng et al., Journal of Solid State Chemistry, 2013; COD 1562574). The relaxed volume is 0.8% larger. In the measured cell, the relaxed fractional coordinates put every atom within 0.03 Å of its measured place.", "Measured: volume 22.44 Å³/atom (296 K, diffraction)."], "structure": {"cell": {"a": 10.17, "b": 10.169, "c": 21.15, "beta": 96.91}, "sites": [["K", "8f", 0.0791, 0.1877, 0.0678], ["K", "8f", 0.1703, 0.4371, 0.432], ["Si", "4e", 0, 0.0605, 0.25], ["Si", "4e", 0, 0.5643, 0.25], ["Si", "8f", 0.0311, 0.1876, 0.874], ["Si", "8f", 0.2191, 0.4376, 0.6265], ["Si", "8f", 0.2481, 0.1876, 0.75], ["P", "8f", 0.0786, 0.3129, 0.5637], ["P", "8f", 0.1019, 0.4306, 0.185], ["P", "8f", 0.1155, 0.0554, 0.6838], ["P", "8f", 0.1345, 0.1942, 0.3151], ["P", "8f", 0.1487, 0.3197, 0.8162], ["P", "8f", 0.1719, 0.0624, 0.9364]], "relaxed_in": "r²SCAN", "before_relaxation": {"source": "a measured one from the Crystallography Open Database", "space_group": "C2/c", "cell": {"a": 10.133, "b": 10.138, "c": 21.118, "beta": 96.88}, "sites": [["K", "8f", 0.079, 0.1879, 0.067], ["K", "8f", 0.1706, 0.4373, 0.433], ["Si", "4e", 0, 0.061, 0.25], ["Si", "4e", 0, 0.564, 0.25], ["Si", "8f", 0.031, 0.1875, 0.8736], ["Si", "8f", 0.2192, 0.4375, 0.6266], ["Si", "8f", 0.2484, 0.1877, 0.75], ["P", "8f", 0.0787, 0.3125, 0.5639], ["P", "8f", 0.1013, 0.4301, 0.1847], ["P", "8f", 0.1156, 0.0556, 0.6838], ["P", "8f", 0.134, 0.1953, 0.3153], ["P", "8f", 0.1488, 0.3195, 0.8164], ["P", "8f", 0.1718, 0.0623, 0.9361]]}}, "notes_on_the_results": {"notes": ["Through their 4 P, Si1, Si2 and Si5 each share corners with 8 Si (Si–P–Si 104 to 107°). Through their 4 P, Si3 and Si4 each share corners with 6 Si (Si–P–Si 107 to 108°). That count leaves out K.", "The relaxed crystal is itself among the listed phases, and the Materials Project or the COD lists a sample in its space group.", "No moments survive from a start with parallel spins.", "The band gap is indirect, from a point near k = (0.27, 0.27, 0) to Γ. At their nearest, the two edges' k-points lie 0.23 Å⁻¹ apart. The least direct gap lies at Γ. Here k is in the reciprocal axes of the conventional cell."]}, "run_times": {"relaxation_and_ground_state": ["The learned potential PET-MAD, first guess at the structure, which DFT may not use (48 atoms): 13 s on 4 vCPUs (AMD EPYC).", "r²SCAN single point, 2 runs (48 atoms): 12 s (15 k-points, spin-polarised) and 24 s (48 k-points) on 16 vCPUs (AMD EPYC).", "r²SCAN relaxation (48 atoms, 15 k-points, 5 steps): 17 s on 16 vCPUs (AMD EPYC).", "r²SCAN single point with band energies, 3 runs (48 atoms, 15 k-points): from 22 s (bands at 20 k-points) to 49 s (bands at 41 k-points) on 16 vCPUs (AMD EPYC), summing to 1.7 min.", "Together these used 42 vCPU-minutes."]}}